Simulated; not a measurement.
{"fragment": "(CH3)2NNH2", "formula": "C2H8N2", "covered_by": "NH*, 10 in the cell, or 9.8 a nm²", "face": "Ru(0001)", "about": "Part of a network of reactions for the thermal atomic layer deposition of Ru on itself. The slab was cut from the crystal at rev-vdW-DF2's lattice (a = 2.711, c = 4.276 Å), and is 6.4 Å thick, with its lowest 50% of atoms held. In rev-vdW-DF2's tests of this slab with Cl, CO and an adatom, a finer k-mesh than the energies' moved an energy of adsorption by up to 0.01 eV (0.5%), a wider cell (where the site was the same) by 0.01 eV (0.6%), and more held layers by 0.07 eV (3.3%), where the percentages are of those energies' mean size.", "method": "Plane-wave PAW DFT in our DFT code. rev-vdW-DF2 made the structures and vibrations, from starts that learned potentials proposed, and r²SCAN+rVV10, optB88-vdW and RPBE are single points on those structures. optB88-vdW is close kin to rev-vdW-DF2, so their agreement shows little. RPBE has no dispersion, so it binds large fragments too weakly, to the slab and to each other. A star marks what is adsorbed. Energies are electronic, with no zero-point energy unless they say so. PET-MAD ran with D3 dispersion. The slab is Ru64, with its lowest 32 atoms held, in a cell of 1.02 nm² by 25 Å, with a dipole correction. Its k-mesh is 2×2 shifted for structures and 3×3 shifted for energies, which are extrapolated from a Gaussian smearing of 0.2 eV. Each energy had a search for lower electronic states. rev-vdW-DF2's also tested for a magnet, and the other methods have spin only where it found one. In a bond or a structure the slab's atoms are marked (s) and the layer's (l), and z is from the slab's highest atom under the layer alone. Atoms count as bonded within 1.22 times the sum of their covalent radii plus 0.1 Å, and hollows of different stacking aren't told apart. Wavenumbers are with the slab held still, so by the reduced mass the stretch of a bond to one of its atoms is too low, by up to about half where that atom is much the lighter. The layer is held still too, so the stretch of a heavy atom's bond to one of its light atoms can be several times too low. The layer's copies are spectators, and whatever the equation names is added to them. Every structure has that same count, which stay whole on the slab but are arranged anew, and its energy is taken against the layer alone, as its own search arranged it, which needn't be the lowest way. What is added can squeeze the spectators into the rest of a small cell, which can cost more than on a wide face at this coverage. Only a metal atom that is added, bare or in a complex, may bond to spectators, and not if one of its ligands is their like. Any other bond to one counts as another species, and so as another step. Whether such a layer would form, or last at a process's temperature, isn't tested here.", "the_layer_alone_in_rev-vdW-DF2": {"copies_by_their_bonds": {"N to 3 Ru": 10}}, "known_errors": ["Against 9 binding energies of H, O and small molecules on Ru, Rh and Ir, derived from measurements, the mean absolute error was 0.33 eV (29% of the mean size) in rev-vdW-DF2, 0.49 (43%) in r²SCAN+rVV10, 0.33 (29%) in optB88-vdW and 0.29 (25%) in RPBE. In rev-vdW-DF2, all of them were too strong. RPBE's error is mostly that of NH₃ and two alkanes, which it binds too weakly or not at all. In rev-vdW-DF2, 7 differences between them of over 0.2 eV (0.61 on average) were 25% off, and 100% had the right sign. So rev-vdW-DF2 missed our pass mark (0.2 eV and 25%, with differences under 50% off and 85% right in sign). Trends between faces are barely tested. No measured case had a halogen, a precursor or a large ligand, or was on Mo or a compound.", "That check is of clean faces. Among spectators only two values were checked, water's binding among O on Ru and CO's barrier to burning among O on Rh (with 0.44 of a layer, against the measured 0.5), and the mean absolute error was 0.18 eV (20% of the mean size) in rev-vdW-DF2, 0.33 (37%) in r²SCAN+rVV10, 0.18 (21%) in optB88-vdW and 0.27 (30%) in RPBE. These are too few for a pass.", "A lower arrangement may exist. A fragment that is no step's reactant has seldom had such a start.", "Of 161 random states and tops on covered faces, a search twice as long from another seed found one lower by over 0.1 eV for 29 (18%), by 1.12 eV at most, and only a higher one for 25. It found one for 1 of the 2 that had none.", "In 14 random cases with no spin in the narrower cells, VASP's r²SCAN+rVV10 gave the saddles' heights over their two ends within 0.008 eV of this program's on average (1.0% of their mean size), and 0.04 eV at worst."], "search": "The learned potential PET-MAD relaxed 72 starts, and then 32 changes to the lowest. One more had DFT's state on the clean face, held while the spectators settled. Some were set aside, as two spectators came within bonding distance (1 start). Another learned potential relaxed the lowest again. DFT relaxed 5 of the proposed structures.", "reaction": "(CH3)2NNH2(g) → (CH3)2NNH2*", "its_energy_eV": {"covered": {"rev-vdW-DF2": -0.65, "r²SCAN+rVV10": -0.74, "optB88-vdW": -0.75, "RPBE": 0.02, "range": "0.77 eV, 143% of their mean size (0.10 eV without RPBE)", "signs": "too near zero to tell"}, "clean": {"rev-vdW-DF2": -1.81, "r²SCAN+rVV10": -2.06, "optB88-vdW": -1.81, "RPBE": -0.49}}, "rise_from_the_clean_face_eV": {"rev-vdW-DF2": 1.16, "r²SCAN+rVV10": 1.32, "optB88-vdW": 1.06, "RPBE": 0.51, "range": "0.81 eV, 80% of their mean size (0.26 eV without RPBE)", "signs": "agree"}, "in_rev-vdW-DF2": {"bonded": "it lies clear of the slab", "bonded_on_the_clean_face": "N to 1 Ru (×2)", "bonds_to_the_slab_Å": "none, and the nearest contact is 2.79 Å", "own_bonds_Å": {"C1–N5": 1.46, "N5–C6": 1.46, "N5–N10": 1.43}, "bader_charge_e": -0.01, "bader_charges_e": {"C1": 0.35, "N5": -0.65, "C6": 0.3, "N10": -0.67}, "work_function_eV": {"the_layer_alone": 2.71, "with_it": 2.63}, "wavenumbers_cm-1": "36 52 64 90 107 129 260 307 356 409 425 476 800 935 999 1055 1080 1133 1198 1240 1315 1383 1407 1425 1436 1442 1456 1602 2813 2833 2958 2981 3002 3036 3163 3256", "to_the_nearest_spectators_Å": ["N5–H(l) 2.02", "H8–H(l) 2.22", "N10–H(l) 2.71"], "structure_Å": "C1 0.00 0.00 5.28; H2 0.25 0.78 6.03; H3 0.40 -0.96 5.63; H4 -1.09 -0.06 5.20; N5 0.56 0.30 3.97; C6 2.02 0.37 3.99; H7 2.42 -0.57 4.38; H8 2.39 0.51 2.96; H9 2.38 1.20 4.63; N10 -0.04 1.51 3.48; H11 0.44 2.32 3.89; H12 0.13 1.55 2.46; H(l) 0.47 -0.61 2.17; H(l) 3.16 2.47 2.25; H(l) -2.26 2.46 2.24"}, "notes": ["(CH3)2NNH2* is bound differently on the clean face (N to 1 Ru (×2)), so the two faces' values are of unlike states."], "run_times": ["a search for a fragment's layers with the learned potential PET-MAD (104 atoms): 1,012 s on 16 vCPUs (AMD EPYC).", "anneals by molecular dynamics, and relaxations with a learned potential, and not DFT (84 atoms): 112 s on one shared H100.", "relaxations with a learned potential, and not DFT, 2 runs (84 to 96 atoms): 1 to 3 s each on one shared H100.", "rev-vdW-DF2 relaxation of a slab in our DFT code, 9 runs (84 to 96 atoms): 34 to 597 s each on 16 vCPUs (AMD EPYC).", "rev-vdW-DF2 single point on a slab in our DFT code, with a search for lower electronic states, 4 runs (84 to 96 atoms): 19 to 412 s each on 16 vCPUs (AMD EPYC).", "a search for a fragment's poses with the learned potential PET-MAD (76 atoms): 376 s on 16 vCPUs (AMD EPYC).", "a search for a fragment's poses among spectators with the learned potential PET-MAD (96 atoms): 333 s on 16 vCPUs (AMD EPYC).", "a search for spectators' places around a held fragment with the learned potential PET-MAD (96 atoms): 59 s on 16 vCPUs (Intel Xeon).", "r²SCAN+rVV10 single point on a slab in our DFT code, with a search for lower electronic states, 2 runs (84 to 96 atoms): 136 to 339 s each on 16 vCPUs (AMD EPYC, Intel Xeon).", "optB88-vdW single point on a slab in our DFT code, with a search for lower electronic states, 2 runs (84 to 96 atoms): 39 to 69 s each on 16 vCPUs (AMD EPYC).", "RPBE single point on a slab in our DFT code, with a search for lower electronic states, 2 runs (84 to 96 atoms): 45 to 67 s each on 16 vCPUs (AMD EPYC).", "rev-vdW-DF2 force constants of an adsorbate by finite differences in our DFT code, 2 runs (96 atoms): 770 to 882 s each on 16 vCPUs (AMD EPYC)."]}